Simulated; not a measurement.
{"formula": "VAlGe", "space_group": "P4/nmm", "property": "electric field gradients and quadrupole couplings", "method": {"name": "r²SCAN", "program": "dft", "known_error": "In our tests on 74 crystals, 83 quadrupole couplings of various elements lay typically 10% from the measured ones, and within 25% four times in five, though small ones can be far off."}, "notes": ["The gradients are for atoms at rest. Vzz is the tensor's principal value of largest size. A coupling is the size of eQVzz/h, for the isotope's tabulated quadrupole moment Q (Stone, IAEA, INDC(NDS)-0833, 2021)."], "caution": "Some of these results are doubtful; see the notes after them.", "values": {"sites": {"V": {"Vzz_1e21_V_per_m2": 2.18, "asymmetry": 0.0, "isotope": "51V", "quadrupole_coupling_size_MHz": 2.74, "highest_NQR_line_MHz": 0.588}, "Al": {"Vzz_1e21_V_per_m2": -2.52, "asymmetry": 0.0, "Vzz_axis": "along c (towards a neighbouring Ge)", "isotope": "27Al", "quadrupole_coupling_size_MHz": 8.93, "highest_NQR_line_MHz": 2.68}, "Ge": {"Vzz_1e21_V_per_m2": -7.0, "asymmetry": 0.0, "isotope": "73Ge", "quadrupole_coupling_size_MHz": 33.2, "highest_NQR_line_MHz": 5.53}}}, "structure": {"origin_choice": 2, "cell": {"a": 3.855, "c": 6.202}, "sites": [["V", "2a", 0.75, 0.25, 0], ["Al", "2c", 0.25, 0.25, 0.309], ["Ge", "2c", 0.25, 0.25, 0.7153]], "relaxed_in": "r²SCAN", "starting_structure": "a guess, made by putting other elements into another crystal's structure, and relaxing or resizing it with learned potentials"}, "ground_state": {"method": "r²SCAN", "program": "dft", "energy_above_hull_meV_per_atom": 22, "magnetic_order": "none"}, "notes_on_the_results": {"notes": ["By Löwdin's projections, Al's p orbital along the axis of Vzz holds 0.79 electrons, and the two across it 0.63 each on average. These counts move charge from anions to cations, so they compare only between sites with like neighbours, and to about 0.03 electron. In our tests an imbalance of under 0.2 electron followed the gradient poorly.", "At V and Ge, a coarser mesh of k-points may change the gradient by up to a quarter, or by 0.04 × 10²¹ V/m² where it is small."]}, "run_times": {"this_property": ["r²SCAN single point with electric field gradients (6 atoms, 4,050 k-points): 8 s on 16 vCPUs (AMD EPYC).", "r²SCAN single point with electric field gradients (6 atoms, 1,960 k-points): 15 s on 4 vCPUs (AMD EPYC).", "r²SCAN single point (6 atoms, 968 k-points): 12 s on 4 vCPUs (AMD EPYC).", "Together these used 3.9 vCPU-minutes."]}}